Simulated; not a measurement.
{"formula": "Mg4Sb2O9", "space_group": "P-1", "property": "spin–orbit splittings at the band edges", "method": {"name": "r²SCAN with spin–orbit coupling", "program": "dft", "known_error": "In our tests on 11 semiconductors with no atom heavier than tellurium, r²SCAN's split-off energies were typically 5% under the measured ones (in Carrier and Wei, arXiv:cond-mat/0403409), while its gaps are usually too narrow, and its spin splittings have had only one test against measurement (Sakano et al., arXiv:1205.3005)."}, "notes": ["The bands, and so the gap, were made self-consistent with spin–orbit coupling, with no atom moved.", "The crystal has an inversion, which with time reversal keeps every level twofold, so no band's spins are split.", "Coordinates of k are in the reciprocal axes of the conventional cell.", "The remaining notes are on the crystal's structure and ground state.", "The gap in r²SCAN is typically 20 to 30% too narrow, by our tests."], "values": {"r²SCAN_gap_without_the_coupling_eV": 3.15, "r²SCAN_gap_with_the_coupling_eV": 3.15, "valence_top_at": "near k = (0.33, 0, −0.5)", "conduction_bottom_at": "Γ", "valence_spin_splitting_meV": 0, "valence_spin_splitting_coefficient_α_eV_Å": 0, "conduction_spin_splitting_meV": 0, "conduction_spin_splitting_coefficient_α_eV_Å": 0}, "structure": {"cell": {"a": 5.179, "b": 5.568, "c": 11.711, "alpha": 98.15, "beta": 102.75, "gamma": 90.71}, "sites": [["Mg", "2i", 0.0365, 0.3438, 0.0966], ["Mg", "2i", 0.1178, 0.8306, 0.2298], ["Mg", "2i", 0.2753, 0.0156, 0.5792], ["Mg", "2i", 0.3863, 0.6708, 0.7673], ["Sb", "2i", 0.2143, 0.5306, 0.4267], ["Sb", "2i", 0.4427, 0.1502, 0.8937], ["O", "2i", 0.0749, 0.8485, 0.4037], ["O", "2i", 0.127, 0.9188, 0.8345], ["O", "2i", 0.139, 0.6353, 0.596], ["O", "2i", 0.2089, 0.6817, 0.0672], ["O", "2i", 0.2241, 0.4059, 0.8336], ["O", "2i", 0.2813, 0.477, 0.272], ["O", "2i", 0.3778, 0.1728, 0.058], ["O", "2i", 0.4362, 0.2712, 0.4974], ["O", "2i", 0.4843, 0.9827, 0.2634]], "relaxed_in": "r²SCAN", "starting_structure": "a calculated one from the Materials Project"}, "ground_state": {"method": "r²SCAN", "program": "dft", "energy_above_hull_meV_per_atom": 15, "magnetic_order": "none"}, "notes_on_the_results": {"notes": ["Without the coupling, neither edge is a threefold level that lies clear of the other bands, so no split-off energy is given.", "The remaining notes are on the crystal's structure and ground state.", "The crystal lies 15 meV per atom above another structure of this formula, one from Alexandria in space group P-3c1."]}, "run_times": {"this_property": ["r²SCAN+SOC single point with band energies (30 atoms, 32 k-points, with a search for the band edges over many further k-points): 26 s on 16 vCPUs (AMD EPYC)."]}}